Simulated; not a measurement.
{"formula": "Cu3MoS4", "space_group": "P-43m", "property": "shifts of the vibrations at Γ with pressure", "method": {"name": "harmonic modes at Γ, from force constants by displacements in r²SCAN, in cells with 2% less and more volume, with the shape and atoms relaxed, in the same magnetic order", "program": "The DFT code, with our own scripts for the modes and their slopes", "known_error": "In our only test on a metal, Sb, the slope was nearly twice the measured one, while in 14 insulators without moments, half of 62 measured slopes, all under 10 cm⁻¹ per GPa, were met within 0.4."}, "notes": ["A Grüneisen parameter is −d ln ν/d ln V, and a slope is that times the frequency over the bulk modulus, both at zero pressure and 0 K.", "In our tests, two codes' Grüneisen parameters differed by up to 0.15 for lines above 170 cm⁻¹, and mostly by up to 0.4 for those from 90 to 150, and none under 90 was compared. For a line near 90 cm⁻¹ that pressure softens fast, they were −5.9 and −4.4.", "In our tests on 20 non-magnetic metals in r²SCAN, 1.5 times the k-points along each axis changed the highest line's Grüneisen parameter by 3% or less in 18, and by 10 and 14% in the other two.", "The k-points can move a metal's low modes far: in our tests a denser mesh raised one by half in one metal, and made a large imaginary one real in another.", "The remaining notes are on the crystal's structure and ground state.", "r²SCAN can give a metal moments that are too large, or that the real one lacks, and can choose the wrong order."], "caution": "Some of these results are doubtful; see the notes after them.", "values": {"highest_mode_slope_cm-1_per_GPa": -1.2, "highest_mode_gruneisen_parameter": -0.12, "least_gruneisen_parameter_of_modes_from_50_cm-1": -0.3, "modes": [{"frequency_cm-1": 78, "symmetry": "T1", "allowed_in": "neither Raman nor infrared", "gruneisen_parameter": -0.3, "slope_cm-1_per_GPa": -0.6, "kinetic_energy_and_motion": "Cu 89%"}, {"frequency_cm-1": 123, "symmetry": "T2", "allowed_in": "Raman and infrared", "gruneisen_parameter": 1.4, "slope_cm-1_per_GPa": 4.1, "kinetic_energy_and_motion": "Cu 71%, Mo 26%"}, {"frequency_cm-1": 187, "symmetry": "T2", "allowed_in": "Raman and infrared", "gruneisen_parameter": 1.37, "slope_cm-1_per_GPa": 6.3, "kinetic_energy_and_motion": "Cu 55%, S 23%, Mo 21%"}, {"frequency_cm-1": 235, "symmetry": "T1", "allowed_in": "neither Raman nor infrared", "gruneisen_parameter": 1.95, "slope_cm-1_per_GPa": 11.2, "kinetic_energy_and_motion": "S 89%; stretches Cu–S"}, {"frequency_cm-1": 244, "symmetry": "T2", "allowed_in": "Raman and infrared", "gruneisen_parameter": 1.29, "slope_cm-1_per_GPa": 7.7, "kinetic_energy_and_motion": "S 73%, Cu 26%; stretches Cu–S"}, {"frequency_cm-1": 250, "symmetry": "E", "allowed_in": "Raman", "gruneisen_parameter": 1.09, "slope_cm-1_per_GPa": 6.7, "kinetic_energy_and_motion": "S 100%; stretches Cu–S"}, {"frequency_cm-1": 403, "symmetry": "A1", "allowed_in": "Raman", "gruneisen_parameter": -0.09, "slope_cm-1_per_GPa": -0.9, "kinetic_energy_and_motion": "S 100%; stretches Mo–S"}, {"frequency_cm-1": 408, "symmetry": "T2", "allowed_in": "Raman and infrared", "gruneisen_parameter": -0.12, "slope_cm-1_per_GPa": -1.2, "kinetic_energy_and_motion": "S 69%, Mo 29%; stretches Mo–S"}], "bulk_modulus_GPa": 41}, "structure": {"cell": {"a": 5.452}, "sites": [["Cu", "3c", 0, 0.5, 0.5], ["Mo", "1b", 0.5, 0.5, 0.5], ["S", "4e", 0.2584, 0.2584, 0.2584]], "relaxed_in": "r²SCAN", "starting_structure": "a calculated one, made by putting other elements into a structure from the Materials Project or the Crystallography Open Database and relaxing it with the learned potential PET-OMat"}, "ground_state": {"method": "r²SCAN", "program": "dft", "energy_above_hull_meV_per_atom": 83, "magnetic_order": "ferromagnetic"}, "notes_on_the_results": {"notes": ["If it's really a metal, free electrons largely hide the infrared lines.", "A separate calculation of its harmonic spectrum, by frozen waves, found no imaginary mode at its own wavevectors.", "The remaining notes are on the crystal's structure and ground state.", "The Mo ions lie on a symmetry axis and, by a rough count from the net moment, may have their d level partly filled. Uniform strains that split it led to no clearly lower state, but no run started from a Jahn–Teller distortion that alternates from ion to ion. So r²SCAN could have missed a gap that needs such a distortion, or an order of the orbitals or charges."]}, "run_times": {"this_property": ["r²SCAN relaxation in a fixed cell, 3 runs (8 atoms, 9×9×9 k-mesh, spin-polarised): from 10 s to 18 s (both of those: 3 steps) on 16 vCPUs (AMD EPYC), summing to 39 s.", "r²SCAN finite-difference Γ-point phonons with their ground state, 3 runs (8 atoms, 9×9×9 k-mesh, spin-polarised): 2.7 to 4.7 min each on 16 vCPUs (Intel Xeon), summing to 12 min.", "Together these used 3.3 vCPU-hours."]}}